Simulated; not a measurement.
{"formula": "CsBePuS3", "space_group": "P2_1/m", "property": "relaxed structure and formation energy", "method": {"name": "r²SCAN+rVV10", "program": "dft", "known_error": "On compounds of Pa to Cm in our tests, with or without rVV10, it missed over 50 measured formation enthalpies by 0.07 to 0.08 eV per atom and 147 volumes by 2.2% on average."}, "notes": ["A learned potential took the relaxation's first steps, and DFT finished it. No distortion of lower symmetry was looked for, except any that an order of spins or orbitals brings, so the crystal may be unstable against one.", "The values with spin–orbit coupling rest on a further run, with no atom moved and the spins started along c. All the others leave it out. With Pa to Cm we haven't tested the coupling's effect on the formation energy against measurement, and it can differ much between functionals and between programs.", "The hull is built from a list of measured and predicted phases of these elements, in the same method. Most of those were relaxed by a learned potential and then loosely by DFT, which in a few left the potential's cell as it was.", "In our tests the cohesive energies of Th to Cm missed by up to 1 eV per atom.", "The density takes Pu's mass number as 244.", "A label such as S1 counts that element's sites, in the structure's order.", "Our list of phases has no other structure of this formula, so none was compared.", "A partly filled 5f shell has several states in r²SCAN, and a calculation can end in one that is up to 0.1 eV per atom above the lowest, with another gap and another ranking of the magnetic orders.", "The moments on plutonium are the spins alone, without the orbital moment, which opposes the spin and is usually as large or larger. The real moments on plutonium, and their order, may be quite different, or they may vanish. With five 5f electrons plutonium's real moment is about 1 μB at most, and with six it is zero, so a larger spin here doesn't mean a larger real moment.", "Plutonium has no stable isotope, so this crystal is radioactive.", "With spin–orbit coupling a gap in r²SCAN+rVV10 is usually too narrow, so it needn't be nearer the real one than the gap without.", "r²SCAN+rVV10 can choose the wrong magnetic order, or give one to a crystal that really has none."], "caution": "Some of these results are doubtful; see the notes after them.", "structure": {"cell": {"a": 9.35, "b": 3.936, "c": 9.59, "beta": 110.1}, "sites": [["Cs", "2e", 0.2404, 0.25, 0.2051], ["Be", "2e", 0.6073, 0.25, 0.0719], ["Pu", "2e", 0.152, 0.25, 0.6686], ["S", "2e", 0.4666, 0.25, 0.8483], ["S", "2e", 0.8384, 0.25, 0.1219], ["S", "2e", 0.8392, 0.25, 0.5297]], "relaxed_in": "r²SCAN+rVV10", "before_relaxation": {"source": "a calculated one from the Alexandria database", "space_group": "P2_1/m", "cell": {"a": 9.537, "b": 3.952, "c": 9.582, "beta": 111.31}, "sites": [["Cs", "2e", 0.2406, 0.25, 0.209], ["Be", "2e", 0.605, 0.25, 0.075], ["Pu", "2e", 0.152, 0.25, 0.6691], ["S", "2e", 0.466, 0.25, 0.8462], ["S", "2e", 0.8346, 0.25, 0.1242], ["S", "2e", 0.8464, 0.25, 0.5266]]}}, "values": {"formation_energy_eV_per_atom": -1.656, "energy_above_hull_meV_per_atom": 60, "cohesive_energy_eV_per_atom": 4.59, "band_gap_eV": 0.69, "gap_is_direct": false, "least_direct_gap_eV": 0.74, "density_g_per_cm3": 4.83, "volume_Å3_per_atom": 27.62, "magnetic_order": "ferromagnetic", "kind_of_order_is_decided_in_this_method": false, "net_moment_μB_per_formula_unit": 5.0, "formation_energy_with_spin_orbit_eV_per_atom": -1.644, "band_gap_with_spin_orbit_eV": 0.48, "dimensions_of_bonding": 3, "is_polar": false, "nearest_neighbours_Å": {"Be–S": 2.05, "Pu–S": 2.76, "Cs–S": 3.49}, "neighbours": {"Cs": "7 S (2 at 3.49, 2 at 3.55 and 3 at 3.56 Å)", "Be": "4 S (1 at 2.05, 1 at 2.10 and 2 at 2.30 Å) [BeS₄ tetrahedron, uneven bonds, angles 101 to 119°]", "Pu": "6 S at 2.76 to 2.85 Å [PuS₆ octahedron, angles 78 to 98°]", "S1": "3 Be (1 at 2.10 and 2 at 2.30 Å), 1 Pu at 2.85 Å and 2 Cs at 3.55 Å", "S2": "1 Be at 2.05 Å, 2 Pu at 2.79 Å and 3 Cs at 3.56 Å", "S3": "3 Pu (2 at 2.76 and 1 at 2.77 Å) and 2 Cs at 3.49 Å"}, "shortest_distances_of_other_pairs_Å": {"Be–Be": 2.81, "Be–Pu": 3.36, "Cs–Cs": 3.94, "Pu–Pu": 3.94, "Cs–Be": 3.94}, "lowest_mixture_of_other_formulas": [{"formula": "CsPuS2", "space_group": "P6_3/mmc", "share_of_atoms": 0.667, "formation_energy_eV_per_atom": -1.956, "structure_is_from": "Alexandria"}, {"formula": "BeS", "space_group": "F-43m", "share_of_atoms": 0.333, "formation_energy_eV_per_atom": -1.237, "structure_is_from": "the Materials Project"}], "energy_above_that_mixture_meV_per_atom": 60}, "notes_on_the_results": {"notes": ["Through its 4 S, Be shares edges with 2 Be and 2 Pu, and corners with 2 Be (Be–S–Be 117°) and 1 Pu. Through its 6 S, Pu shares edges with 2 Be and 4 Pu, and a corner with 1 Be. That count leaves out Cs.", "The formation energy is relative to bcc Cs, hcp Be, distorted δ-Pu (not its usual form, antiferromagnetic in r²SCAN+rVV10, unlike the real metal) and orthorhombic S₈.", "The magnetic order is undecided, since the lowest states are too close to rank with confidence.", "The band gap is indirect, from the zone-boundary point k = (0.5, 0, 0) to a point near k = (0.5, 0.36, −0.02). Both edges of the gap belong to the majority spin. The least direct gap within one spin lies at a point near k = (0.5, 0.45, −0.01). r²SCAN puts the filled 5f levels of plutonium too high and the empty ones too low, so the real gap may be much wider than r²SCAN's. Here k is in the reciprocal axes of the conventional cell."]}, "run_times": {"relaxation_and_ground_state": ["The learned potential PET-OMat, first guess at the structure, which DFT may not use (12 atoms): 11 s on 4 vCPUs (AMD EPYC).", "r²SCAN+rVV10 single point, 3 runs (12 atoms, spin-polarised): from 57 s to 2.9 min (both of those: 40 k-points, light settings) on 4 vCPUs (Intel Xeon), summing to 5.5 min.", "r²SCAN+rVV10 single point, 15 runs (spin-polarised): from 21 s (12 atoms, 48 k-points, light settings) to 4.6 min (48 atoms, 18 k-points, light settings) on 16 vCPUs, summing to 15 min.", "r²SCAN+rVV10 relaxation (12 atoms, 60 k-points, spin-polarised, 8 steps): 3.3 min on 16 vCPUs (Intel Xeon).", "r²SCAN+rVV10 single point with band energies, 3 runs (12 atoms, spin-polarised): from 37 s (40 k-points, bands at 19 k-points) to 88 s (120 k-points, bands at 142 k-points) on 16 vCPUs (Intel Xeon), summing to 3.1 min.", "r²SCAN+rVV10+SOC single point with band energies, 2 runs (12 atoms, 40 k-points): 2.4 min (bands at 19 k-points) and 5.1 min (with a search for the band edges over many further k-points) on 16 vCPUs.", "Together these used 8.1 vCPU-hours."]}}